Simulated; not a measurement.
{"film": "amorphous In–Ga–Zn oxide (In:Ga:Zn = 1:3:2)", "defect": "one added F", "series": "Added F atoms in amorphous In–Ga–Zn oxide (In:Ga:Zn = 1:3:2), from site to site", "method": "Plane-wave PAW DFT in our DFT code, at the one k-point (¼, ¼, ¼) and at the film's own fixed lattice. r²SCAN found the structures, with the middle of a smooth cutoff at 330 eV in the searches and then at 540 eV. HSE06, DD-PBE0 and HISS are single points at those structures, at 510 eV. DD-PBE0 has 1/ε∞ = 0.294 of exact exchange, by the film's calculated ε∞, and HISS is a double range-separated hybrid. An even number of electrons was relaxed without spin, and then tested for a lower magnetic state in r²SCAN, but not in the hybrids. \"HSE06, relaxed\" is no single point, but has each structure converged again in HSE06. At each charge DFT relaxed starting structures about the site. Where a first round of those gave a form of the wanted sort, with an even number of electrons, a learned potential proposed more. The lowest form of that sort was taken, which needn't be the lowest in the cell. Where hops were searched, it then settled, step by step, into any lower minimum that it reaches with its charge kept, either over less than 0.2 eV or, if that minimum is no hop away, by a way no higher than its lowest hop. The film wasn't annealed about it. Only the ion F⁻ was searched, between the film's atoms or in the place of an O that it pushes out. The first starts lay within about 3.5 Å of the chosen O, and were followed wherever they relaxed to. A formation energy has the Fermi level at the same method's conduction edge, counts F from ½F₂ at rest, and has Kumagai and Oba's correction for a charge's images. The edges are from a 2×2×2 mesh through Γ. Electrons that spread over more than a quarter of the atoms are the band's, and give no value. Atoms' charges and spins, lengths and harmonic wavenumbers are r²SCAN's, the last with all but the defect's own atoms held. A free energy adds the ideal gases, those atoms' modes and an O₂'s spin states, less the chosen O's three modes for each O of the film that those atoms include or replace, and no other change in the film's vibrations or edges. To see whether the glass itself had relaxed, each of r²SCAN's forms was undone and relaxed, which can miss a gain. A form one hop away wasn't, and may include one. It's the end of a hop that was recorded, and others may end lower. In, Ga and Zn count as bonded to O, F or N within 2.65, 2.35 and 2.5 Å, and to Cl within 0.35 more. Two anions are bonded within 2.1 Å, or 2.3 with Cl. A metal's count of O leaves out an added O₂. Its bond to O is broken or made if it passes that length by 0.15 Å on both sides. Coordinates are in Å from the middle of the defect's anions, or from the O that has most of a lone hole, as are a form's distances to the chosen site and to other forms. The film's change leaves out any atom that is added or taken out, with its bonds.", "film's_making": "The film is modelled by 8 cubic, periodic and stoichiometric cells of 168 atoms, with no surface and no hydrogen of their own. A learned potential cooled each from a melt, at 10 K/ps from 1,900 to 700 K, at no pressure. r²SCAN relaxed the cells to zero pressure, though a cube keeps a shear stress of about 1 GPa, and aged them: it put a vacancy (neutral, and +2) or a proton at each O, or a hydride beside each metal atom, relaxed, undid that and relaxed again, and kept any form that was over 0.04 eV lower with no O–O or metal–metal bond. A wider search can still find lower ones. A sputtered or ALD film isn't made so, and its structure may differ.", "known_errors": "At 30 sites of ten such defects in three compositions, r²SCAN's search was repeated with up to twice the starts and other random shakes. Of their 55 forms, 51 kept their energy within 0.05 eV. The other four differed by 0.3 to 0.5 eV (20 to 35% of r²SCAN's mean gap), two each way, so a search can miss a lower form. In cells four times as large, relaxed again in r²SCAN at the lower cutoff and with no new search, 55 formation energies moved by 0.13 eV, and 39 levels by 0.12 (root mean squares; both about 9% of that gap). Those of charged added O, of two holes and of two trapped electrons moved by up to 0.5. At the same structures, 16 r²SCAN levels differed in VASP by 0.04 eV, and 47 formation energies by 0.08 (root mean squares; 3 and 6% of that gap).", "lab_check": "No energy or level of this defect in an amorphous film was compared with a measurement, so those and their trends with composition are unchecked. In crystals, the enthalpies of making ZnF₂ and GaF₃ from their metals' oxides and F₂, with O₂ given off, were compared with measured ones, at 298 K and with r²SCAN's harmonic modes. HSE06's were 2.5% off (0.05 eV for each F; a root mean square), within our bar of 0.2 eV, r²SCAN's and DD-PBE0's 3%, and HISS's 6%. HSE06's gap of amorphous InGaZnO₄ is 21% under measured ones, and DD-PBE0's and HISS's are 8 to 9% over.", "cell": {"atoms": "In12 Ga36 Zn24 O96", "side_Å": 12.93, "film's_density_g/cm³": 5.48}, "site": "cell 7, site 80, an O that was chosen at random, apart from its cell's others", "cell's_gap_eV": {"r²SCAN": 1.64, "HSE06": 2.83, "DD-PBE0": 3.98, "HISS": 3.75, "HSE06, relaxed": 2.88}, "calculated_static_permittivity_in_the_correction": 11.3, "charges": [{"charge": "−1", "starting_structures": "45", "it_is": "a fluoride ion", "its_anions": [{"atom": "F", "its_metals_(and_how_many_O_each_has)": "In at 2.12 Å (5 O), Zn at 2.35 Å (4 O), In at 2.39 Å (5 O)", "Bader_charge_e": -0.8}], "from_the_chosen_site_Å": 4.56, "film's_change": {"furthest_move": "O by 0.52 Å", "move_over_0.5_Å": "1 O", "bonds_made": "1 Zn–O"}, "atoms_within_3.5_Å_xyz": "F 0.00 0.00 0.00; In 0.38 0.82 1.91; Zn -2.05 1.09 -0.38; In -0.28 -2.37 0.16; O -1.76 1.10 1.58; O 1.65 0.57 -1.97; O 1.06 -1.67 1.76; O -1.62 0.33 -2.11; Ga 2.36 -1.04 -1.41; Ga 0.00 0.72 -2.95; O 1.30 -2.49 -1.23; O -1.64 -2.00 1.68; Ga -2.73 -0.56 1.78; O -1.68 -2.41 -1.52", "its_own_atoms'_wavenumbers_cm⁻¹": [388, 243, 194], "formation_energy_eV": {"r²SCAN": -3.43, "HSE06": -3.43, "DD-PBE0": -3.98, "HISS": -4.1, "HSE06, relaxed": -3.45}, "of_which_the_images'_correction_in_r²SCAN_eV": 0.11, "to_add_for_a_free_energy_eV": {"against": "1 bar of F₂", "100 °C": 0.32, "250 °C": 0.44}}], "note_on_the_runs": "A run of rough relaxations has up to four, with the time of all and the steps of the longest.", "run_times": ["rough r²SCAN relaxations of a search, in our DFT code, 13 runs (168 to 169 atoms): 231 to 1,462 s each on 4 vCPUs (AMD EPYC, Intel Xeon).", "relaxations with a learned potential, and not DFT (169 atoms): 7 s on one shared H100.", "r²SCAN relaxation and single point, in our DFT code (169 atoms): 344 s on 8 vCPUs (Intel Xeon).", "single points in HSE06, DD-PBE0, HISS, with the search for lower states, in our DFT code (169 atoms): 96 s on one H100.", "HSE06 relaxation and single point, in our DFT code (169 atoms): 29 s on one H100.", "r²SCAN force constants by finite differences, in our DFT code, 2 runs (168 to 169 atoms): 271 to 502 s each on 8 vCPUs (AMD EPYC, Intel Xeon).", "the molecule F₂ in each method, with its modes, in our DFT code (2 atoms): 341 s on 8 vCPUs (Intel Xeon).", "rough r²SCAN relaxations of a search, in our DFT code (168 atoms): 10 s on one H200.", "r²SCAN relaxation and single point, in our DFT code (168 atoms): 14 s on one H200.", "single points in HSE06, DD-PBE0, HISS, with the search for lower states, in our DFT code (168 atoms): 38 s on one H200.", "HSE06 relaxation and single point, in our DFT code (168 atoms): 30 s on one H200.", "single points in r²SCAN, HSE06, DD-PBE0, HISS, with the search for lower states, in our DFT code (168 atoms): 137 s on one H200.", "single points in HSE06, with the search for lower states, in our DFT code (168 atoms): 41 s on one H200."]}